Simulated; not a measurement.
{"guest": "Ru", "face": "ScSi(010)", "about": "Ru in place of Si, from the face inwards. That bears on whether it gathers at the face of a growing film of ScSi, or is buried in it. The face was cut from the crystal with a = 3.98, b = 9.87, c = 3.66 Å, with Sc outermost.", "method": "Plane-wave PAW DFT in VASP 6.6.1, with its usual datasets at 450 eV. rev-vdW-DF2 made the structures, from the proposals of the learned potential PET-MAD. RPBE, BEEF-vdW and r²SCAN+rVV10 are single points on those, with all lengths scaled to each one's own lattice. The face is an ideal one, in a small cell with no other defect, and energies are electronic unless they say otherwise. The slab is Sc24Si24, 12.5 Å thick with its lowest 16 atoms held, in a cell of 0.58 nm² by 26.1 Å. Its k-mesh is 3×3 for structures and 4×4 shifted for energies, which are extrapolated from a Gaussian smearing of 0.2 eV, and have a dipole correction. The slab's runs have no spin, and each state was tested for a magnet from one start in rev-vdW-DF2. Against rev-vdW-DF2's, lengths are +1.2% in RPBE, +0.1% in BEEF-vdW, +0.2% in r²SCAN+rVV10. The guest is counted from solid Ru, and the atom that it replaces from solid Si, which needn't be in equilibrium with this compound.", "search": "One Si atom was replaced in each of 3 of its planes. At each site, PET-MAD relaxed 32 starts up to 1.5 Å off the site, and DFT the lowest one or two that stayed within 2.4 Å of it and left the other atoms on theirs. Any structure in which whole planes of the film had slid was set aside, even if lower, since these values are for the unfaulted film. The guest may be lower between the atoms, on top of the face, or where a neighbour has filled the site, none of which is sought here, and nor is any barrier.", "known_errors": ["Our check against measurements, mostly quoted ones, had only lone atoms in pure metals, with no halogen and only two on a lattice site. It added the interstitials' zero-point energies. For the deepest H's energy against the enthalpy of solution in the bulk, in 14 cases (H), rev-vdW-DF2 was off by a mean 0.11 eV (24% of their mean size), and by 21% in the changes between them, which met our mark. The first figure is 42% in RPBE, 52% in BEEF-vdW and 23% in r²SCAN+rVV10. For the face's state against the deepest, beside the enthalpy of segregation, in 15 cases (C, S, Si and H), rev-vdW-DF2 was off by a mean 0.29 eV (23% of their mean size), and by 56% in the changes between them, which missed our mark. The first figure is 25% in RPBE, 25% in BEEF-vdW and 30% in r²SCAN+rVV10. Those on a lattice site were off by 0.70 eV (50%) and 0.75 eV (79%), against measurements that we had marked beforehand as weak.", "In random samples, the differences between a case's states and tops moved by a mean 0.01 eV (1% of their mean size) and at most 0.10 eV, in 174 cases, with two more k-points each way in rev-vdW-DF2. Lone atoms' formation energies then moved by a mean 0.01 eV (1% of their mean size) and at most 0.14 eV, in 171 cases. The Bader charges' grid wasn't tested.", "Our DFT code, a second code with its own datasets, differed on the energies between states and tops by a mean 0.02 eV (1% of their mean size) and at most 0.14 eV, in 122 cases, and in r²SCAN+rVV10 by a mean 0.02 eV (1% of their mean size) and at most 0.15 eV, in 122 cases. It didn't repeat the formation energies.", "On lattice sites, a larger slab moved those differences in rev-vdW-DF2 by a mean 0.11 eV (13% of their mean size) and at most 0.53 eV, in 18 cases, and the formation energies by a mean 0.09 eV (5% of their mean size) and at most 0.59 eV, in 20 cases.", "Between the atoms, a larger slab moved those differences in rev-vdW-DF2 by a mean 0.08 eV (4% of their mean size) and at most 0.37 eV, in 9 cases, and the formation energies by a mean 0.05 eV (4% of their mean size) and at most 0.20 eV, in 9 cases.", "With three times the starts, on the same potential, 1 of 119 states and 1 of 15 tops were new or over 0.05 eV lower."], "sites": [{"site_under_the_outermost_atoms_Å": 0.4, "the_guest_lies": "in the site", "formation_energy_eV": {"rev-vdW-DF2": 1.16, "RPBE": 1.01, "BEEF-vdW": 1.09, "r²SCAN+rVV10": 1.19, "range": "0.18 eV, 16% of their mean size", "signs": "agree"}, "energy_over_that_at_5.4_Å_eV": {"rev-vdW-DF2": -0.21, "RPBE": -0.19, "BEEF-vdW": -0.2, "r²SCAN+rVV10": -0.19, "range": "0.02 eV, 10% of their mean size", "signs": "agree"}, "in_rev-vdW-DF2": {"move_off_the_site_Å": 0.02, "height_over_the_clean_face's_outermost_atoms_Å": -0.37, "nearest_neighbours_Å": {"Si": [2.48, 2.48], "Sc": [2.61, 2.62, 2.62, 2.62, 2.99, 2.99]}, "bader_charge_e": -1.85, "largest_move_of_a_film_atom_Å": 0.14, "it_and_its_neighbours_Å": "Ru 0.00 0.00 -0.37; Si 0.00 -1.84 -2.03; Si 0.00 1.84 -2.03; Sc 1.88 -1.76 0.07; Sc 1.88 1.76 0.07; Sc -1.88 -1.76 0.07; Sc -1.88 1.76 0.07; Sc 1.95 0.00 -2.63; Sc -1.95 0.00 -2.63"}}, {"site_under_the_outermost_atoms_Å": 2.1, "the_guest_lies": "in the site", "formation_energy_eV": {"rev-vdW-DF2": 1.19, "RPBE": 1.02, "BEEF-vdW": 1.12, "r²SCAN+rVV10": 1.19, "range": "0.17 eV, 15% of their mean size", "signs": "agree"}, "energy_over_that_at_5.4_Å_eV": {"rev-vdW-DF2": -0.18, "RPBE": -0.18, "BEEF-vdW": -0.17, "r²SCAN+rVV10": -0.2, "range": "0.03 eV, 16% of their mean size", "signs": "agree"}, "in_rev-vdW-DF2": {"move_off_the_site_Å": 0.11, "height_over_the_clean_face's_outermost_atoms_Å": -1.97, "nearest_neighbours_Å": {"Si": [2.47, 2.47], "Sc": [2.73, 2.73, 2.74, 2.74, 2.74, 2.74, 2.77]}, "bader_charge_e": -1.93, "largest_move_of_a_film_atom_Å": 0.08, "it_and_its_neighbours_Å": "Ru 0.00 0.00 -1.97; Si 0.00 -1.90 -0.39; Si 0.00 1.90 -0.39; Sc 1.94 0.00 -0.05; Sc -1.94 0.00 -0.05; Sc -1.93 1.82 -2.63; Sc -1.93 -1.82 -2.63; Sc 1.94 1.82 -2.63; Sc 1.94 -1.82 -2.63; Sc 0.00 0.00 -4.74"}}, {"site_under_the_outermost_atoms_Å": 5.4, "the_guest_lies": "in the site", "formation_energy_eV": {"rev-vdW-DF2": 1.37, "RPBE": 1.2, "BEEF-vdW": 1.29, "r²SCAN+rVV10": 1.38, "range": "0.18 eV, 14% of their mean size", "signs": "agree"}, "in_rev-vdW-DF2": {"move_off_the_site_Å": 0.08, "height_over_the_clean_face's_outermost_atoms_Å": -5.31, "nearest_neighbours_Å": {"Si": [2.48, 2.48], "Sc": [2.66, 2.69, 2.69, 2.69, 2.69, 2.97, 2.98]}, "bader_charge_e": -1.83, "largest_move_of_a_film_atom_Å": 0.06, "it_and_its_neighbours_Å": "Ru 0.00 0.00 -5.31; Si 0.00 -1.84 -6.98; Si 0.00 1.84 -6.97; Sc 0.00 0.00 -2.65; Sc 1.93 -1.80 -4.82; Sc 1.93 1.81 -4.82; Sc -1.93 -1.80 -4.82; Sc -1.93 1.80 -4.82; Sc -1.96 0.00 -7.55; Sc 1.96 0.00 -7.55"}}], "doubts": ["Some of these results are doubtful; see the notes after them."], "notes_on_the_results": {"doubts": ["The state at 2.1 Å may be a magnet, as its test with spin gave no usable energy.", "The state at 5.4 Å may be a magnet, as its test with spin gave no usable energy."]}, "run_times": ["rev-vdW-DF2 single points on a crystal at several volumes in VASP, 3 runs (2 to 4 atoms): 370 to 665 s each on 16 vCPUs (AMD EPYC).", "RPBE single points on a crystal at several volumes in VASP, 3 runs (2 to 4 atoms): 23 to 237 s each on 16 vCPUs (AMD EPYC).", "BEEF-vdW single points on a crystal at several volumes in VASP, 3 runs (2 to 4 atoms): 384 to 801 s each on 16 vCPUs (AMD EPYC, Intel Xeon).", "r²SCAN+rVV10 single points on a crystal at several volumes in VASP, 3 runs (2 to 4 atoms): 132 to 716 s each on 16 vCPUs (AMD EPYC, Intel Xeon).", "a search with the learned potential PET-MAD, 4 runs (48 atoms): 23 to 41 s each on 16 vCPUs (AMD EPYC, Intel Xeon).", "rev-vdW-DF2 relaxation of a slab in VASP, with the learned potential PET-MAD choosing the steps, 5 runs (48 atoms): 479 to 715 s each on 16 vCPUs (AMD EPYC, Intel Xeon).", "rev-vdW-DF2 single point on a slab in VASP, with Bader's charges by critic2, 4 runs (48 atoms): 404 to 593 s each on 16 vCPUs (AMD EPYC, Intel Xeon).", "RPBE, BEEF-vdW and r²SCAN+rVV10 single points on a slab in VASP, 4 runs (48 atoms): 854 to 1,762 s each on 16 vCPUs (AMD EPYC, Intel Xeon).", "rev-vdW-DF2 test for spin in VASP, 4 runs (48 atoms): 1,075 to 8,480 s each on 16 vCPUs (AMD EPYC, Intel Xeon)."]}